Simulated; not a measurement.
{"formula": "TiFe2Ni9", "space_group": "P4/mmm", "property": "electric field gradients and quadrupole couplings", "method": {"name": "r²SCAN", "program": "our DFT code", "known_error": "In our tests on 74 crystals, none a known magnet or with a U, 83 quadrupole couplings lay typically 10% from the measured ones, but small ones can be far off, and in four salts with nearly degenerate d orbitals Fe's Mössbauer splittings were mostly 1.6 to 3 times too large."}, "notes": ["The gradients are for atoms at rest. Vzz is the tensor's principal value of largest size. A coupling is the size of eQVzz/h, for the isotope's tabulated quadrupole moment Q (Stone, IAEA, INDC(NDS)-0833, 2021). A site's number counts its element's sites in the structure's order.", "The gradient at Ni1, Ni2, Ni3 and Ni4 is less sure than the known error says. In our repeats of gradients over 0.3 × 10²¹ V/m² that passed our other checks, our DFT code's and VASP's sizes differed by over a quarter at 17 of 48 sites of Ni and 12 of 44 of Ir, against 4% of all others.", "The gradients are those of the magnetic state, whose order, uneven filling of the orbitals or slight distortion can give a site a gradient or an asymmetry that the structure's symmetry forbids. Where it makes a site's atoms differ, the largest is given. An NQR line leaves out the hyperfine field of that order, which would split it.", "The remaining notes are on the crystal's structure and ground state.", "r²SCAN puts the magnetic metals Cr, Fe and Co too low in energy beside many of their compounds, so one that has been made can seem unstable, most of all where that element is among its competing phases.", "r²SCAN can give a metal moments that are too large, or that the real one lacks, and can choose the wrong order."], "caution": "Some of these results are doubtful; see the notes after them.", "values": {"sites": {"Ti": {"Vzz_1e21_V_per_m2": 0.07, "asymmetry": 0.0, "Vzz_axis": "along c", "isotope": "49Ti", "quadrupole_coupling_size_MHz": 0.392, "highest_NQR_line_MHz": 0.084}, "Fe": {"Vzz_1e21_V_per_m2": -0.05, "asymmetry": 0.0}, "Ni1": {"Vzz_1e21_V_per_m2": -4.01, "asymmetry": 0.0, "isotope": "61Ni", "quadrupole_coupling_size_MHz": 15.7, "highest_NQR_line_MHz": 7.85}, "Ni2": {"Vzz_1e21_V_per_m2": -0.62, "asymmetry": 0.84, "isotope": "61Ni", "quadrupole_coupling_size_MHz": 2.44, "highest_NQR_line_MHz": 1.35}, "Ni3": {"Vzz_1e21_V_per_m2": 0.62, "asymmetry": 0.0, "isotope": "61Ni", "quadrupole_coupling_size_MHz": 2.42, "highest_NQR_line_MHz": 1.21}, "Ni4": {"Vzz_1e21_V_per_m2": -1.1, "asymmetry": 0.13, "isotope": "61Ni", "quadrupole_coupling_size_MHz": 4.3, "highest_NQR_line_MHz": 2.16}}}, "structure": {"cell": {"a": 3.535, "c": 10.611}, "sites": [["Ti", "1a", 0, 0, 0], ["Fe", "2g", 0, 0, 0.3365], ["Ni", "1c", 0.5, 0.5, 0], ["Ni", "2e", 0, 0.5, 0.5], ["Ni", "2h", 0.5, 0.5, 0.3348], ["Ni", "4i", 0, 0.5, 0.1711]], "relaxed_in": "r²SCAN", "starting_structure": "a calculated one from the Alexandria database"}, "ground_state": {"method": "r²SCAN", "program": "our DFT code", "energy_above_hull_meV_per_atom": 22, "magnetic_order": "ferromagnetic", "kind_of_order_is_decided_in_this_method": false}, "notes_on_the_results": {"notes": ["At Ti, a coarser mesh of k-points changes the gradient by 21%.", "At Fe, Ni1, Ni2, Ni3 and Ni4, a coarser mesh of k-points may change the gradient by up to a quarter, or by 0.04 × 10²¹ V/m² where it is small.", "Where the asymmetry is near 1, Vzz's sign and axis say little.", "The remaining notes are on the crystal's structure and ground state.", "The magnetic order is undecided, since the lowest states are too close to rank with confidence."]}, "run_times": {"this_property": ["Our DFT code, r²SCAN single point with electric field gradients, 2 runs (12 atoms, spin-polarised): 46 s (726 k-points) and 71 s (1,352 k-points) on 16 vCPUs (AMD EPYC)."]}}